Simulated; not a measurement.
{"formula": "TiV3O8", "space_group": "P1", "property": "refractive index and optical absorption", "method": {"name": "r²SCAN+U by independent particles, moved to HSE06's gap, without excitons, local fields, phonons or spin–orbit coupling", "program": "dft", "known_error": "We have no test on magnets, and in our tests on 54 other crystals with direct gaps over 1.2 eV, it missed the refractive index measured below the gap by 3% on average."}, "notes": ["HSE06 can hold up moments and open a false gap in a compound that is really a metal, as many with one d electron or a mixed valence are.", "The onsets share the error of HSE06's gap. In our tests on seven magnetic oxides of Ti or V, HSE06's gap was 0.9 to 2.2 eV wider than the measured one.", "Coordinates of k are in the reciprocal axes of the conventional cell.", "The remaining notes are on the crystal's structure and ground state.", "r²SCAN+U can choose the wrong magnetic order, or give one to a crystal that really has none.", "A U can give moments to a compound with one d electron that really has none, as it does the metal SrVO₃, and VO₂, whose ions really pair.", "With a U, an order of the d orbitals can distort a crystal far more than it really does."], "caution": "Some of these results are doubtful; see the notes after them.", "structure": {"cell": {"a": 3.714, "b": 6.357, "c": 6.435, "alpha": 106.58, "beta": 90.34, "gamma": 106.38}, "sites": [["Ti", "1a", 0, 0, 0], ["V", "1a", 0.6229, 0.2362, 0.4536], ["V", "1a", 0.6591, 0.4167, 0.0373], ["V", "1a", 0.9659, 0.826, 0.4168], ["O", "1a", 0.0811, 0.1506, 0.379], ["O", "1a", 0.177, 0.3559, 0.0197], ["O", "1a", 0.459, 0.8956, 0.4206], ["O", "1a", 0.5468, 0.0936, 0.0658], ["O", "1a", 0.6798, 0.35, 0.7205], ["O", "1a", 0.7619, 0.5063, 0.3513], ["O", "1a", 0.8705, 0.7329, 0.0925], ["O", "1a", 0.9458, 0.8861, 0.72]], "relaxed_in": "r²SCAN+U (U = 1.4 eV on Ti and 1 eV on V)", "starting_structure": "a calculated one from the Materials Project"}, "values": {"refractive_index_at_long_wavelengths": 2.35, "electronic_permittivity": 5.53, "refractive_index_at_589_nm": 2.59, "refractive_index_at_589_nm_by_polarisation": {"at 35° from b": 2.4, "at 22° from c": 2.62, "at 59° from a": 2.75}, "birefringence_at_long_wavelengths": 0.242, "birefringence_at_589_nm": 0.348, "abbe_number": null, "onset_of_direct_absorption_at_1_per_μm_eV": 2.37, "onset_above_band_gap_eV": 0.48, "onset_of_direct_absorption_at_10_per_μm_eV": 2.42, "direct_absorption_at_589_nm_per_μm": 0, "efficiency_of_an_ideal_solar_cell_0.5_μm_thick_by_direct_absorption_percent": 11.4}, "ground_state": {"method": "r²SCAN+U", "program": "dft", "energy_above_hull_meV_per_atom": 22, "magnetic_order": "ferromagnetic", "kind_of_order_is_decided_in_this_method": false}, "notes_on_the_results": {"notes": ["Every transition is moved up by 1.49 eV, which makes the least direct gap 2.37 eV, as in HSE06. The band gap in HSE06 is 1.89 eV, and without phonons nothing is absorbed between the two.", "The transition across r²SCAN+U's least direct gap, at the zone-boundary point k = (0, 0, 0.5), is weak: its Kane energy 2|p|²/m is 0.09 eV, as a mean over polarisations. No transition at that point up to 3.0 eV higher has a mean Kane energy of 1 eV. But absorption is strong just above that gap, so the transition across the least direct gap doesn't describe the edge.", "The polarisations' onsets lie close together: their spread, from where one reaches 1 per μm to where all do, is 0.03 eV.", "Up to 9 eV, the mean ε₂, smoothed, has peaks of 2.3 at 2.6 eV and 7.1 at 6.7 eV.", "The mean index rises by 0.0214 from 656 to 486 nm, for an Abbe number of 74.6, which doesn't count, since the crystal absorbs at or near those wavelengths.", "Sunlight (AM1.5G) offers 17.1 mA/cm² above the band gap of 1.89 eV, of which a film 500 nm thick on a mirror, with no reflection at its front, absorbs 7.9 by direct transitions. With only the radiative loss of a perfect absorber with that gap, a film's efficiency would be 11.4%. With so indirect a gap a real film also absorbs with a phonon's help, as silicon does, and could be far more efficient. That is as uncertain as the absorption near the edge.", "The shift exceeds the gap that it corrects, so the strength of the absorption near the edge is uncertain. Where that absorption is strong, the index is uncertain too, even at long wavelengths. In a magnet one shift for all transitions is crude, and those within an ion's own shell, which colour many such crystals, are missing.", "The remaining notes are on the crystal's structure and ground state.", "The crystal's relaxation began in space group Cm with 12 atoms in the primitive cell, and didn't keep that symmetry.", "The magnetic order is undecided, since the lowest states are too close to rank with confidence.", "The gap depends on the order: in r²SCAN+U and on the same k-points, another state, with opposed spins and no net moment, has a gap that is 0.24 eV wider."]}, "run_times": {"this_property": ["HSE06 single point with band energies (12 atoms, 72 k-points, bands at 5 k-points, spin-polarised): 83 s on 16 vCPUs (AMD EPYC).", "r²SCAN+U single point with independent-particle optics, 2 runs (12 atoms, 360 k-points, spin-polarised): 1.9 min (1 k-point for the optics, 36 empty bands) and 6.0 min (53 empty bands) on 16 vCPUs (AMD EPYC).", "Together these used 2.5 vCPU-hours."]}}